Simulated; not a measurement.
{"material": "amorphous SiO₂/largely crystalline HfO₂ with an oxide layer of 50% La and 50% Mo", "family": "dipole layers between amorphous silica and largely crystalline hafnia", "design": {"dopant": "La", "codopant": "Mo", "share": 50}, "added_cations_1e14_per_cm2": {"La": 3.63, "Mo": 3.63}, "method": "Learned potentials made this structure. NEP89 quenched the two films, and PET-MAD relaxed them, and then, with every mass set to 25 u, melted the middle of the stack at 5000 K, held it at 3200 K for 4.5 ps, cooled it to 1400 K in 9 ps and then to 100 K, and relaxed it. r²SCAN at 500 eV (PAW, Γ point, dipole correction) then relaxed it for up to 12 steps, towards 0.12 eV/Å. Atoms tagged 0 stayed where the potentials put them, and those tagged 2 moved as one body. The undoped stacks' and crystalline oxides' values were calculated beforehand in the DFT code, with the same PAW files. A threshold shift is the vacuum step of a blank, which is the same stack with a layer of HfO₂, less this stack's.", "check_against_measurements": "This method missed its check: for six elements, differences between mean shifts were 0.32 V off, where 0.25 was allowed and predicting no change gives 0.44. That supports a large change's direction, and not its size. The other quantities are unchecked. No measured shift was compared for Mo.", "limits": "There is no silicon channel, gate metal or fixed charge, and the layer was put at the interface by hand. The potentials have no explicit long-range electrostatics. PET-MAD's energies favour large dipoles more than r²SCAN's do, so it probably exaggerates differences between layers. The slab's free faces can set its gap. The melt's height is fixed by an assumed volume for each oxide, which the added thickness mostly repeats.", "note": "This is one small glass. Its step scatters from glass to glass by 0.6 to 1.2 V, depending on the layer, so only the mean of many is a prediction. A state's shares are as the DFT code divides it among the atoms, and another division would give other shares.", "zero_of_the_shifts": "The blank only adds HfO₂ to HfO₂, which should shift nothing, yet its vacuum step lies 0.26 ± 0.05 V from that of the stack with no layer, for an unknown cause. So the zero of these shifts is unsure by about that much, and those from the blank were mostly more negative than the measured ones.", "threshold_shift_of_all_cells_V": {"mean": -0.446, "standard_error": 0.066, "cells": 127, "mean_from_the_stack_with_no_layer": -0.179}, "r2SCAN": {"vacuum_step_hafnia_less_silica_eV": -1.279, "slab_gap_eV": 2.221, "highest_filled_state_shares": {"O": 0.95, "Si": 0.0, "Hf": 0.05, "Mo": 0.0, "La": 0.0}, "lowest_empty_state_shares": {"O": 0.36, "Si": 0.0, "Hf": 0.04, "Mo": 0.59, "La": 0.01}, "threshold_shift_V": -0.182, "largest_force_left_eV_per_angstrom": 0.118, "dopants": {"La": {"effective_coordination_number": 6.38, "oxygen_bond_angstrom": 2.518, "share_of_its_oxygens_on_Si": 0.3, "share_of_its_oxygens_on_Hf": 0.6}, "Mo": {"effective_coordination_number": 4.21, "oxygen_bond_angstrom": 1.802, "share_of_its_oxygens_on_Si": 0.28, "share_of_its_oxygens_on_Hf": 0.44}}, "Si_O_Si_bridges": 43, "oxygens_on_one_Si": 10, "O_O_bonds": 0}, "structure_from_the_learned_potentials": {"cell_angstrom": [10.5, 10.5, 30.0], "elements": "O Si O O O O O O O O O O O Si Si Si O O Si Si O O O O Si Si O Si Si O Si O Si O O O O Si O Si Si O O O Si O O O O O Si O O O O O O O Si O Si O Si O O Si Si Si Si O O O Hf O O Hf Hf O O O O O O O O O O O O Hf O O O Hf O Hf O O O O O O Hf O Hf O O Hf Hf Hf O O Hf O O O Hf Hf O O O O Hf O Hf Hf O Hf O Hf O Hf O O Hf Hf O O O Hf O O O Hf O O O Mo O O O O O O O La O O O O O La O Mo La Mo O O La Mo", "tags": "01100111000100001100110111110001100100111000001010010110000111100011001111121122222111212221111211212221112211212222112211212122112221122211121211111111111111111111111111", "positions_angstrom": [[9.02, 7.674, 6.076], [9.907, 8.126, 11.306], [2.959, 7.463, 10.929], [6.569, 7.898, 8.686], [5.704, 0.952, 7.728], [2.796, 8.267, 13.601], [7.287, 2.216, 14.647], [2.504, 1.505, 10.027], [7.184, 9.766, 6.139], [5.627, 4.313, 5.51], [6.888, 3.154, 7.395], [9.154, 2.464, 12.032], [9.786, 10.264, 6.036], [10.114, 6.482, 6.415], [3.222, 9.884, 6.357], [6.782, 3.162, 5.767], [0.275, 6.693, 14.881], [10.048, 4.665, 12.897], [4.653, 4.762, 6.776], [9.652, 3.538, 6.051], [5.692, 6.148, 10.412], [0.446, 7.416, 10.277], [3.261, 10.345, 7.909], [7.003, 10.049, 10.102], [5.653, 6.774, 11.881], [1.906, 7.857, 9.753], [1.891, 9.469, 9.725], [0.195, 6.073, 13.406], [9.175, 4.836, 8.673], [6.327, 1.685, 5.276], [5.993, 0.391, 6.204], [5.774, 8.409, 11.892], [2.68, 1.152, 14.363], [0.166, 2.249, 5.91], [3.303, 5.57, 6.352], [10.461, 0.802, 20.591], [5.41, 5.811, 7.742], [2.508, 6.942, 6.769], [5.012, 0.508, 11.398], [5.289, 2.143, 11.297], [7.733, 8.816, 9.353], [2.224, 7.022, 8.361], [3.272, 8.268, 6.276], [9.987, 6.098, 8.007], [8.67, 9.215, 6.567], [1.891, 0.118, 5.735], [8.473, 8.008, 10.533], [4.352, 3.371, 7.613], [10.323, 9.51, 11.959], [10.084, 5.055, 5.604], [0.534, 0.724, 6.439], [9.721, 4.346, 10.153], [1.067, 7.062, 6.057], [2.28, 1.134, 12.774], [3.882, 2.872, 11.695], [8.748, 9.251, 8.189], [8.274, 3.358, 5.195], [9.363, 3.619, 7.634], [5.638, 2.512, 8.201], [5.673, 2.6, 9.783], [6.218, 9.937, 11.512], [4.328, 6.317, 12.695], [10.146, 3.704, 11.593], [4.597, 10.316, 5.636], [0.81, 0.624, 8.068], [6.348, 6.304, 8.942], [2.424, 2.164, 11.517], [2.884, 7.081, 12.518], [2.168, 0.381, 8.958], [7.698, 5.417, 8.937], [9.761, 7.176, 12.632], [1.173, 3.17, 11.482], [8.943, 4.941, 20.608], [2.004, 3.7, 19.142], [9.02, 3.316, 19.367], [1.942, 0.847, 24.372], [2.0, 5.147, 20.553], [8.386, 0.541, 18.758], [3.691, 7.246, 24.804], [3.691, 10.053, 24.745], [7.19, 10.055, 24.752], [7.193, 1.996, 24.803], [3.692, 4.804, 24.75], [7.197, 3.712, 21.156], [7.274, 0.876, 20.947], [3.664, 9.204, 20.997], [8.932, 4.85, 22.796], [7.212, 6.225, 20.55], [8.94, 7.571, 22.989], [8.941, 0.849, 24.375], [5.44, 10.098, 22.791], [5.382, 4.036, 15.138], [2.286, 1.214, 19.723], [7.16, 2.297, 19.446], [0.117, 6.043, 20.137], [1.942, 6.098, 24.377], [9.73, 3.431, 15.338], [3.69, 3.707, 21.095], [8.93, 10.099, 22.79], [0.292, 3.718, 21.157], [7.189, 4.806, 24.758], [5.44, 4.85, 22.795], [5.443, 0.848, 24.376], [6.286, 0.001, 16.279], [5.642, 10.048, 20.718], [1.861, 8.789, 19.092], [3.691, 1.994, 24.802], [0.192, 3.434, 23.277], [1.69, 10.025, 20.665], [3.796, 2.529, 19.235], [1.939, 4.846, 22.794], [6.778, 6.047, 12.855], [3.693, 8.684, 23.274], [1.942, 2.319, 22.985], [5.442, 7.571, 22.991], [1.939, 10.094, 22.789], [5.69, 2.006, 16.068], [0.412, 2.416, 19.547], [0.189, 10.053, 24.742], [0.192, 7.246, 24.802], [8.485, 8.501, 19.011], [0.067, 8.868, 21.154], [0.192, 8.683, 23.272], [3.784, 6.33, 20.768], [7.192, 3.439, 23.279], [8.814, 9.993, 20.605], [7.193, 7.247, 24.805], [3.692, 3.435, 23.276], [5.189, 1.093, 19.501], [3.67, 7.796, 19.208], [0.193, 1.994, 24.801], [8.94, 6.1, 24.38], [5.444, 2.321, 22.99], [5.624, 8.618, 19.271], [7.958, 9.774, 17.277], [5.443, 6.099, 24.38], [8.942, 2.323, 22.988], [0.19, 4.804, 24.748], [1.331, 4.757, 16.623], [5.46, 5.083, 20.711], [7.22, 8.878, 21.255], [1.942, 7.568, 22.987], [0.399, 2.106, 17.496], [7.191, 8.688, 23.276], [7.214, 10.419, 12.726], [5.514, 3.696, 19.299], [6.921, 2.418, 17.477], [8.052, 1.53, 13.227], [2.085, 10.368, 15.135], [9.334, 0.692, 14.068], [6.531, 2.456, 12.229], [1.964, 2.543, 14.919], [2.391, 6.195, 18.722], [9.601, 9.155, 16.475], [4.052, 2.753, 17.233], [4.256, 9.086, 15.386], [7.742, 5.513, 15.455], [6.971, 7.881, 17.076], [3.646, 7.829, 17.152], [5.437, 6.182, 18.622], [4.26, 1.109, 14.714], [0.22, 7.318, 18.091], [1.697, 6.011, 12.749], [6.308, 5.494, 14.595], [3.698, 5.3, 16.912], [7.086, 7.071, 18.656], [8.443, 5.942, 18.393], [5.256, 6.71, 15.326], [0.268, 9.113, 14.229], [0.701, 3.189, 16.099]]}, "structure_after_r2SCAN": {"cell_angstrom": [10.5, 10.5, 30.0], "elements": "O Si O O O O O O O O O O O Si Si Si O O Si Si O O O O Si Si O Si Si O Si O Si O O O O Si O Si Si O O O Si O O O O O Si O O O O O O O Si O Si O Si O O Si Si Si Si O O O Hf O O Hf Hf O O O O O O O O O O O O Hf O O O Hf O Hf O O O O O O Hf O Hf O O Hf Hf Hf O O Hf O O O Hf Hf O O O O Hf O Hf Hf O Hf O Hf O Hf O O Hf Hf O O O Hf O O O Hf O O O Mo O O O O O O O La O O O O O La O Mo La Mo O O La Mo", "tags": "01100111000100001100110111110001100100111000001010010110000111100011001111121122222111212221111211212221112211212222112211212122112221122211121211111111111111111111111111", "positions_angstrom": [[9.02, 7.674, 6.076], [9.9, 8.219, 11.238], [2.948, 7.41, 10.896], [6.569, 7.898, 8.686], [5.704, 0.952, 7.728], [2.822, 8.385, 13.477], [7.321, 2.4, 14.551], [2.498, 1.567, 9.957], [7.184, 9.766, 6.139], [5.627, 4.313, 5.51], [6.888, 3.154, 7.395], [9.169, 2.588, 12.004], [9.786, 10.264, 6.036], [10.114, 6.482, 6.415], [3.222, 9.884, 6.357], [6.782, 3.162, 5.767], [0.251, 6.843, 14.907], [10.065, 4.836, 12.838], [4.653, 4.762, 6.776], [9.652, 3.538, 6.051], [5.662, 6.168, 10.391], [0.434, 7.468, 10.24], [3.261, 10.345, 7.909], [7.023, 10.083, 10.068], [5.681, 6.857, 11.827], [1.912, 7.866, 9.737], [1.939, 9.481, 9.754], [0.228, 6.204, 13.427], [9.175, 4.836, 8.673], [6.327, 1.685, 5.276], [5.993, 0.391, 6.204], [5.75, 8.49, 11.84], [2.683, 1.276, 14.21], [0.166, 2.249, 5.91], [3.303, 5.57, 6.352], [10.381, 0.998, 20.324], [5.41, 5.811, 7.742], [2.508, 6.942, 6.769], [5.001, 0.555, 11.344], [5.266, 2.185, 11.266], [7.724, 8.824, 9.342], [2.224, 7.022, 8.361], [3.272, 8.268, 6.276], [9.987, 6.098, 8.007], [8.67, 9.215, 6.567], [1.891, 0.118, 5.735], [8.449, 7.999, 10.525], [4.352, 3.371, 7.613], [10.249, 9.66, 11.79], [10.084, 5.055, 5.604], [0.534, 0.724, 6.439], [9.748, 4.406, 10.137], [1.067, 7.062, 6.057], [2.242, 1.144, 12.639], [3.866, 2.925, 11.652], [8.748, 9.251, 8.189], [8.274, 3.358, 5.195], [9.363, 3.619, 7.634], [5.638, 2.512, 8.201], [5.685, 2.64, 9.772], [6.231, 10.01, 11.472], [4.38, 6.378, 12.675], [10.171, 3.814, 11.584], [4.597, 10.316, 5.636], [0.81, 0.624, 8.068], [6.348, 6.304, 8.942], [2.408, 2.23, 11.438], [2.924, 7.124, 12.495], [2.168, 0.381, 8.958], [7.698, 5.417, 8.937], [9.883, 7.356, 12.632], [1.189, 3.266, 11.463], [8.868, 5.166, 20.271], [1.901, 3.872, 18.852], [8.944, 3.526, 19.063], [1.84, 1.079, 24.046], [1.901, 5.338, 20.234], [8.349, 0.76, 18.461], [3.589, 7.477, 24.478], [3.589, 10.284, 24.419], [7.088, 10.286, 24.427], [7.091, 2.228, 24.477], [3.589, 5.035, 24.424], [7.103, 3.947, 20.826], [7.17, 1.08, 20.628], [3.566, 9.401, 20.681], [8.829, 5.082, 22.47], [7.131, 6.452, 20.239], [8.838, 7.803, 22.663], [8.838, 1.081, 24.049], [5.338, 10.33, 22.465], [5.364, 4.176, 14.921], [2.191, 1.393, 19.428], [7.072, 2.519, 19.17], [0.044, 6.227, 19.768], [1.84, 6.329, 24.051], [9.703, 3.537, 15.103], [3.596, 3.918, 20.784], [8.828, 10.33, 22.465], [0.195, 3.937, 20.847], [7.087, 5.037, 24.432], [5.338, 5.081, 22.47], [5.34, 1.08, 24.05], [6.254, 0.191, 16.071], [5.536, 10.248, 20.388], [1.767, 8.942, 18.769], [3.589, 2.225, 24.477], [0.09, 3.666, 22.951], [1.592, 10.196, 20.331], [3.692, 2.716, 18.954], [1.837, 5.077, 22.468], [6.873, 6.2, 12.749], [3.591, 8.915, 22.948], [1.84, 2.551, 22.659], [5.339, 7.802, 22.665], [1.837, 10.326, 22.464], [5.638, 2.19, 15.859], [0.316, 2.592, 19.27], [0.087, 10.285, 24.416], [0.09, 7.477, 24.477], [8.385, 8.711, 18.729], [-0.038, 9.071, 20.843], [0.09, 8.914, 22.947], [3.683, 6.543, 20.466], [7.089, 3.671, 22.954], [8.731, 10.197, 20.298], [7.091, 7.479, 24.479], [3.59, 3.666, 22.95], [5.095, 1.296, 19.182], [3.574, 7.984, 18.903], [0.091, 2.226, 24.476], [8.838, 6.332, 24.054], [5.342, 2.553, 22.665], [5.507, 8.838, 18.923], [7.959, 9.946, 17.016], [5.34, 6.33, 24.055], [8.839, 2.554, 22.663], [0.088, 5.036, 24.422], [1.273, 4.877, 16.387], [5.37, 5.308, 20.389], [7.113, 9.091, 20.928], [1.839, 7.8, 22.661], [0.352, 2.203, 17.235], [7.089, 8.92, 22.951], [7.203, 10.501, 12.692], [5.396, 3.914, 18.99], [6.868, 2.68, 17.217], [8.045, 1.65, 13.158], [2.125, 10.523, 15.045], [9.301, 0.778, 14.02], [6.515, 2.513, 12.183], [1.942, 2.675, 14.677], [2.349, 6.341, 18.395], [9.604, 9.283, 16.239], [3.96, 2.929, 16.953], [4.336, 9.247, 15.202], [7.774, 5.594, 15.35], [6.929, 8.081, 16.767], [3.557, 7.966, 16.846], [5.373, 6.39, 18.328], [4.271, 1.272, 14.47], [0.203, 7.36, 17.584], [1.768, 6.059, 12.876], [6.356, 5.618, 14.462], [3.658, 5.466, 16.611], [7.024, 7.276, 18.357], [8.376, 6.143, 18.084], [5.322, 6.853, 15.174], [0.312, 9.333, 14.06], [0.675, 3.298, 15.867]]}, "run_times": ["melt and quench of 2 cells with the learned potential PET-MAD, 64 runs (170 atoms): 2,538 to 6,444 s each on 4 vCPUs (AMD EPYC, Intel Xeon).", "r²SCAN relaxation, 128 runs (170 atoms): 143 to 1,009 s each on 16 vCPUs (AMD EPYC, Intel Xeon).", "HSE06 single point, 4 runs (170 atoms): 505 to 1,265 s each on 16 vCPUs (AMD EPYC, Intel Xeon)."]}